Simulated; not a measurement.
{"formula": "Pb4ZrTi3O12", "space_group": "I4mm", "property": "Seebeck coefficient against doping and temperature", "of": {"carriers": "electrons"}, "method": {"name": "Boltzmann equation at a constant relaxation time, on r²SCAN's bands with spin–orbit coupling", "program": "The DFT code and BoltzTraP2 26.3.1"}, "notes": ["BoltzTraP2 interpolated the bands from 104 k-points that symmetry leaves distinct, and misses further points near the edges by about 1 meV.", "Each mass is that of one parabolic band with as many electrons and the same conductivity or Seebeck coefficient.", "While one sign of carrier conducts, the coefficient depends on how the relaxation time changes with energy, and not on its length. The second set of values has scattering in proportion to the density of states, which in doped crystals missed measurements by more, nearly always falling short, and sometimes had the wrong sign.", "The highest power factor is sought among the dopings of 10¹⁷ to 10²¹ per cm³ that give the coefficient the carriers' own sign, and leave the Fermi level within 0.5 eV of the gap.", "Doping only moves the Fermi level in the static crystal's bands, which is crude at 10²¹ per cm³. Phonon drag and polarons are left out, and whether the crystal can be so doped or so heated isn't calculated.", "The remaining notes are on the crystal's structure and ground state.", "The gap in r²SCAN is typically 20 to 30% too narrow, by our tests."], "caution": "Some of these results are doubtful; see the notes after them.", "structure": {"cell": {"a": 7.869, "c": 8.669}, "sites": [["Pb", "8c", 0.241, 0.241, 0], ["Zr", "2a", 0, 0, 0.2853], ["Ti", "2a", 0, 0, 0.7703], ["Ti", "4b", 0, 0.5, 0.2744], ["O", "2a", 0, 0, 0.0594], ["O", "2a", 0, 0, 0.5675], ["O", "4b", 0, 0.5, 0.0734], ["O", "8d", 0.2482, 0, 0.8185], ["O", "8d", 0.2601, 0, 0.3261]], "relaxed_in": "r²SCAN", "starting_structure": "an ordered model of a disordered alloy, made by putting other elements into a structure from the Materials Project or the Crystallography Open Database and relaxing it with the learned potential PET-OMat"}, "values": {"net_doping_per_cm3": [1e+18, 1e+19, 1e+20, 1e+21], "seebeck_coefficient_microvolt_per_K": {"300 K": [-616, -418, -220, -50], "600 K": [-677, -479, -281, -92], "900 K": [-711, -513, -314, -119]}, "seebeck_coefficient_with_scattering_by_density_of_states_microvolt_per_K": {"300 K": [-605, -407, -210, -38], "600 K": [-662, -463, -265, -72], "900 K": [-691, -493, -294, -95]}, "seebeck_coefficient_by_axis_microvolt_per_K": {"a": {"300 K": [-616, -418, -220, -50], "600 K": [-677, -478, -280, -92], "900 K": [-710, -512, -313, -118]}, "c": {"300 K": [-708, -510, -313, -107], "600 K": [-824, -627, -428, -238], "900 K": [-915, -717, -518, -312]}}, "conductivity_over_relaxation_time_1e18_per_ohm_m_s": {"300 K": [0.025, 0.25, 2.5, 21], "600 K": [0.023, 0.23, 2.3, 20], "900 K": [0.021, 0.21, 2.1, 18]}, "conductivity_over_relaxation_time_by_axis_1e18_per_ohm_m_s": {"a": {"300 K": [0.038, 0.38, 3.7, 32], "600 K": [0.034, 0.34, 3.4, 30], "900 K": [0.031, 0.31, 3.1, 27]}, "c": {"300 K": [5.2e-05, 0.00053, 0.0059, 0.15], "600 K": [0.00012, 0.0012, 0.013, 0.23], "900 K": [0.00025, 0.0025, 0.026, 0.42]}}, "fermi_level_above_the_conduction_band_bottom_eV": {"300 K": [-0.13, -0.07, -0.01, 0.13], "600 K": [-0.31, -0.19, -0.06, 0.12], "900 K": [-0.49, -0.32, -0.13, 0.1]}, "conductivity_mass_in_electron_masses": {"300 K": [1.1, 1.1, 1.1, 1.3], "600 K": [1.2, 1.2, 1.2, 1.4], "900 K": [1.4, 1.4, 1.4, 1.6]}, "seebeck_mass_in_electron_masses": {"300 K": [2.6, 2.6, 2.5, 1.7], "600 K": [2.1, 2.1, 2.0, 1.6], "900 K": [1.8, 1.8, 1.8, 1.5]}, "highest_power_factor_over_relaxation_time_1e10_W_per_m_K2_s": {"300 K": 13, "600 K": 23, "900 K": 30}, "doping_at_that_power_factor_per_cm3": {"300 K": 2e+20, "600 K": 4e+20, "900 K": 5e+20}, "seebeck_coefficient_at_that_power_factor_microvolt_per_K": {"300 K": -168, "600 K": -173, "900 K": -180}, "gap_of_these_bands_eV": 2.4}, "ground_state": {"method": "r²SCAN", "program": "dft", "energy_above_hull_meV_per_atom": 17, "magnetic_order": "none"}, "notes_on_the_results": {"notes": ["The bands have a gap of 2.40 eV, against a gap of 2.42 eV without spin–orbit coupling.", "Within 0.3 eV of their bottom, the conduction bands have minima at the zone-boundary point k = (0, 0, 1) (one valley) and at the zone-boundary point k = (0, 0, 1) (one valley, 0.29 eV higher). Here k is in the reciprocal axes of the conventional cell. Valleys with a barrier of under 15 meV between them count as one.", "The values without an axis are for grains of all orientations side by side. It can conduct under 5% as well along c as it does at best, so the coefficient there is of little use."], "on_the_method": {"known_error": "In our only tests with gaps over 1 eV in r²SCAN, on three oxides and TiCoSb, whose gaps reach 2.2 eV, it fell short of all 14 measured coefficients, typically by a third."}}, "run_times": {"this_property": ["r²SCAN+SOC single point with band energies, 3 runs (20 atoms, 32 k-points): from 31 s (bands at 25 k-points) to 69 s (bands at 80 k-points) on 16 vCPUs (AMD EPYC), summing to 2.2 min.", "BoltzTraP2, band interpolation and Boltzmann transport (20 atoms, 26 bands, 104 irreducible k-points): 10 s on 4 vCPUs (AMD EPYC).", "BoltzTraP2, band interpolation and search for valleys (20 atoms, 26 bands, 104 irreducible k-points): 3 s on 4 vCPUs (AMD EPYC).", "Together these used 37 vCPU-minutes."]}}